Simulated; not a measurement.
{"material": "an amorphous solid of 7.7% H, 50.2% N, 42.1% Si by atoms, at 2.9 g/cm³", "nominal_atomic_percent": {"H": 7.7, "N": 50.2, "Si": 42.1}, "how_its_cells_were_made": "Learned potentials (NEPs) cooled 6 melts of about 106 atoms (starting temperature 4000 K) at 8.8 to 560 K/ps, at the stated density. Of several coolings of each, the amorphous one of lowest energy was annealed by the learned potential PET-MAD. The amorphous ones were 6 from NEP89. VASP, in r²SCAN+rVV10 without spin, then relaxed each glass's atoms at 0 K. Springs hindered gas molecules from forming while it was hot. The density is an input. So fast a quench leaves far more dangling bonds than a real film has, and the composition may really crystallise or unmix.", "cells": 6, "density": {"method": "It's an input.", "g_per_cm3": 2.9}, "pressure": {"method": "The static pressure at that density, in r²SCAN+rVV10 by our DFT code.", "known_error": "It was within 1.5 GPa of VASP's in 19 films. It depends on the quench, and isn't a prediction of a deposited film's stress.", "gpa": -2.4}, "thermal_conductivity": {"method": "Calculated by the harmonic theory of Allen and Feldman, in r²SCAN+rVV10 without spin, by our plane-wave PAW DFT code. That relaxed each cell's atoms again at its volume, to 0.003 eV/Å, and found its force constants by perturbation theory, at 500 eV and the k-point (¼, ¼, ¼). They were interpolated to 4×4×4 wavevectors, with the long-ranged forces of the Born charges. A mode's diffusivity sums its couplings to the others by the heat flux, and we gave that sum's delta function a Gaussian's standard deviation of 1.7 to 1.9 meV, which is four spacings of the lower half of the modes. The modes have Bose–Einstein statistics, and the structure is frozen at every temperature. Anharmonicity, the long free paths of sound waves, any electrons' heat and a film's interfaces are left out.", "known_error": "It failed its check, and can read far too low. For 17 films of silicon nitride, silicon and carbon at room temperature, it gave a median 0.7 of the measured value, and 0.4 to 1.0 for eight in ten. It told them apart no better than one constant does. Hydrogenated silicon came out at a third of the measured value, and a bulk diamond-like carbon at under a tenth. Three carbon films read 0.8 to 1.5 at room temperature, and 0.4 to 0.9 at 100 K.", "numerical_tests": "In tests on ten networks' cells, more k-points moved the value at 300 K by 1% or less, and the Born charges' forces by up to 3%. Twice the atoms raised silicon's by 11%. VASP's force constants, with our own sum, agreed within about 1% in one cell.", "cautions": ["Some of these results are doubtful; see the notes after them."], "at_300_k_w_per_m_k": 1.32, "its_standard_error_over_the_cells": 0.02, "by_cell_at_300_k_w_per_m_k": {"1": 1.24, "2": 1.36, "3": 1.35, "4": 1.34, "5": 1.3, "6": 1.34}, "thermal_diffusivity_at_300_k_mm2_per_s": 0.635, "by_temperature_w_per_m_k": {"100 K": 0.485, "150 K": 0.785, "200 K": 1.02, "250 K": 1.19, "300 K": 1.32, "400 K": 1.49, "500 K": 1.6, "600 K": 1.66}, "notes_on_the_results": {"cautions": ["In every cell, halving or doubling the Gaussian changes the value at 100 K by 18 to 24%."]}}, "minimum_thermal_conductivity": {"method": "Cahill and Pohl's formula, for comparison, with the speeds of sound from Voigt's averages of VASP's r²SCAN+rVV10 elastic constants. For those a learned potential proposed how the ions follow a strain.", "known_error": "For 17 films, the value at 300 K was a median 0.75 of the measured one, and 0.55 to 1.5 for eight in ten. It told them apart no better than one constant does.", "longitudinal_and_transverse_speeds_km_per_s": [9.9, 5.76], "at_300_k_w_per_m_k": 1.6, "at_high_temperature_w_per_m_k": 2.4}, "thermodynamics": {"method": "Our harmonic sums over the same r²SCAN+rVV10 modes of our DFT code, at constant volume.", "known_error": "They weren't checked against measurements. They leave out anharmonicity, expansion, the glass transition and the configurational entropy.", "heat_capacity_j_per_g_k": {"100 K": 0.164, "150 K": 0.321, "200 K": 0.471, "250 K": 0.604, "300 K": 0.717, "400 K": 0.886, "500 K": 0.997, "600 K": 1.07}, "vibrational_entropy_at_300_k_j_per_k_and_mole_of_atoms": 9.85, "zero_point_energy_mev_per_atom": 119.0}, "vibrations": {"method": "Our sums over the same harmonic r²SCAN+rVV10 modes and Allen–Feldman diffusivities of our DFT code, with the cells pooled. A participation ratio is 1 where all atoms share a mode's energy equally.", "known_error": "They weren't checked against measurements. In four cells of various glasses, VASP's wavenumbers agreed within about 5 cm⁻¹ (root mean square). So small a cell describes the lowest band poorly, and overstates a localised mode's participation ratio.", "columns": ["per cent of the modes", "their mean diffusivity in mm²/s", "per cent of the conductivity at 300 K", "their mean participation ratio at Γ", "per cent of the infrared intensity at Γ, by the Born charges of every cell"], "by_wavenumber_per_cm": {"0 to 200": [7.0, 1.378, 27.1, 0.43, 0.6], "200 to 400": [24.7, 0.728, 43.8, 0.47, 3.8], "400 to 600": [20.6, 0.512, 19.8, 0.44, 12.4], "600 to 800": [17.4, 0.241, 5.4, 0.28, 31.4], "800 to 1000": [20.0, 0.218, 3.3, 0.24, 41.9], "1000 to 1200": [7.0, 0.205, 0.7, 0.13, 7.1], "1200 to 1400": [0.5, 0.006, 0.0, 0.02, 0.5], "1400 to 1600": [0.1, 0.0, 0.0, 0.02, 0.1], "1800 to 2000": [0.1, 0.0, 0.0, 0.01, 0.0], "2000 to 2200": [0.2, 0.003, 0.0, 0.01, 0.3], "2200 to 2400": [1.3, 0.001, 0.0, 0.01, 0.9], "2400 to 2600": [0.3, 0.0, 0.0, 0.01, 0.2], "2800 to 3000": [0.1, 0.002, 0.0, 0.01, 0.3], "3000 to 3200": [0.1, 0.001, 0.0, 0.01, 0.2], "3200 to 3400": [0.2, 0.0, 0.0, 0.01, 0.2], "3400 to 3600": [0.4, 0.0, 0.0, 0.01, 0.2]}}, "dielectric_response": {"method": "Perturbation theory in r²SCAN+rVV10 by our DFT code, on a shifted 2×2×2 mesh, with the ions' part from the harmonic modes at Γ. One soft mode can dominate that part in a cell, so these are medians over every cell.", "known_error": "These weren't checked against measurements, and defect levels in a quenched cell's gap can inflate them. In 16 cells the electronic constant was a median 7% above that of a method in VASP, and the static one 11%.", "electronic_dielectric_constant": 4.63, "static_dielectric_constant": 9.23, "mean_born_charges_e": {"H": -0.23, "N": -2.57, "Si": 3.1}}, "run_times": ["melt and quenches on learned NEPs in LAMMPS, and an anneal on PET-MAD-S 1.6, 6 runs (104 to 107 atoms): 5,311 to 5,709 s each on 4 vCPUs (AMD EPYC).", "r²SCAN+rVV10 relaxation, perturbation theory with a field and Allen–Feldman sums in our DFT code, 6 runs (104 to 107 atoms): 474 to 684 s each on 16 vCPUs (AMD EPYC)."]}